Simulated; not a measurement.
{"formula": "Sc6Ir2Ga", "space_group": "Immm", "property": "orbital make-up of the electronic states", "method": {"name": "r²SCAN, with Löwdin's projections of the states", "program": "our DFT code", "known_error": "In our tests on 61 crystals, our DFT code and VASP agreed within 0.05 eV on a centre and 1 point on a share nine times in ten, but another choice of orbitals often changes a share by 10 to 60% of itself, and typically moves a centre by 0.1 eV, or by 0.3 for an early metal's d and 0.7 for a metal's p."}, "notes": ["Our DFT code projects the states on free atoms' orbitals, made orthogonal by Löwdin's method, and our own script averages over energy, so counts and shares are approximate.", "A shell's centre is the mean energy of the middle 80% of its filled states, over all its element's atoms, and its marks are the means around their 10% and 90% points. Its count includes its share of the bonds, so a formally empty shell has one too.", "Energies are from the Fermi level, and states are counted down to −12 eV, or −17 for Sc 3d, Ga 4s and Ga 4p. A shell may have gaps between its marks, so its centre is a mean and needn't be a level. Weight in a distant band can pull a mark far out, and the centre too.", "Densities of states are of both spins, and are converged to about 5%, except beside narrow peaks and in dips. Those at the Fermi level are averaged over about 0.1 eV, so beside a steep edge they take in its tail.", "The rest of the states lies in shells that aren't named, such as most elements' outer s, or in no orbital, as between the atoms. Most metals' empty p shells aren't projected on, so their neighbours' counts and shares take in part of that weight.", "The d shell of Sc is wide enough to take in part of the neighbours' states, so its weight in the filled states and at the Fermi level can be too high.", "These states are calculated without spin–orbit coupling, which would split Ir 5d."], "structure": {"cell": {"a": 8.778, "b": 8.771, "c": 9.65}, "sites": [["Sc", "8l", 0, 0.2006, 0.1669], ["Sc", "8m", 0.2992, 0, 0.2401], ["Sc", "8n", 0.3191, 0.2822, 0], ["Ir", "4e", 0.1676, 0, 0], ["Ir", "4i", 0, 0, 0.3626], ["Ga", "2b", 0, 0.5, 0.5], ["Ga", "2d", 0.5, 0, 0.5]], "relaxed_in": "r²SCAN", "starting_structure": "a calculated one from the Alexandria database"}, "values": {"filled_shells": {"Sc 3d": {"electrons_per_atom": 1.8, "centre_eV": -1.75, "lower_mark_eV": -4.1, "upper_mark_eV": -0.2}, "Ir 5d": {"electrons_per_atom": 8.1, "centre_eV": -3.14, "lower_mark_eV": -4.2, "upper_mark_eV": -1.7}, "Ga 4s": {"electrons_per_atom": 1.3, "centre_eV": -6.37, "lower_mark_eV": -7.4, "upper_mark_eV": -3.3}, "Ga 4p": {"electrons_per_atom": 2.9, "centre_eV": -1.97, "lower_mark_eV": -4.1, "upper_mark_eV": -0.6}}, "states_at_the_fermi_level_per_eV_per_atom": 0.92, "mean_states_per_eV_per_atom_in_ranges_from_the_fermi_level": {"−1.5 to 0 eV": 0.71, "−0.3 to 0 eV": 0.85, "0 to 0.3 eV": 0.79, "0 to 1.5 eV": 1.11}, "shares_at_the_fermi_level_percent": {"Sc 3d": 74, "Ir 5d": 5, "Ga 4p": 4, "the rest": 18}, "states_at_the_fermi_level_per_eV_per_atom_of_its_element": {"Sc 3d": 1.02, "Ir 5d": 0.2, "Ga 4s": 0.021, "Ga 4p": 0.3}}, "ground_state": {"method": "r²SCAN", "program": "our DFT code", "energy_above_hull_meV_per_atom": 57, "magnetic_order": "none"}, "notes_on_the_results": {"notes": ["Within 1.5 eV of the Fermi level the density of states, per eV and atom and averaged over about 0.1 eV, is highest (1.81) at +1.15 eV. Within 1.5 eV of the Fermi level it is lowest (0.45) at −1.30 eV."]}, "run_times": {"this_property": ["Our DFT code, r²SCAN single point with density of states (18 atoms, 6×6×6 k-mesh, 11×11×11 k-mesh for the density of states): 98 s on 16 vCPUs (Intel Xeon)."]}}